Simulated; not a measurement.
{"formula": "ZnZr2Se4", "space_group": "Fd-3m", "property": "plasma frequency and Fermi velocity", "method": {"name": "r²SCAN", "program": "The DFT code and BoltzTraP2 26.3.1", "known_error": "In our tests on 28 metals, its plasma frequencies missed the measured ones by 13% in the median and were mostly too high, most of all in the magnets Fe and FeSn, at 1.7 and 2.6 times the measured."}, "notes": ["BoltzTraP2 interpolated the bands from 165 irreducible k-points. The sums over the Fermi surface are at 300 K, without spin–orbit coupling. The plasma frequency is Drude's, unscreened. All electrons are taken to have one mean free path λ, which isn't calculated. Correlations that make electrons heavier are left out."], "values": {"plasma_frequency_eV": 2.77, "rms_fermi_velocity_1e5_m_per_s": 3.32, "resistivity_times_mean_free_path_1e-16_ohm_m2": 23.3}, "structure": {"origin_choice": 2, "cell": {"a": 10.991}, "sites": [["Zn", "8a", 0.125, 0.125, 0.125], ["Zr", "16d", 0.5, 0.5, 0.5], ["Se", "32e", 0.2523, 0.2523, 0.2523]], "relaxed_in": "r²SCAN", "starting_structure": "a calculated one from the Alexandria database"}, "ground_state": {"method": "r²SCAN", "program": "dft", "energy_above_hull_meV_per_atom": 70, "magnetic_order": "none"}, "notes_on_the_results": {"notes": ["On their own k-mesh, these sums have 0.63 states per eV and atom at the Fermi level."]}, "run_times": {"this_property": ["r²SCAN single point with band energies, 2 runs (14 atoms, 5×5×5 k-mesh): 26 s (bands at 16 k-points) and 37 s (bands at 35 k-points) on 4 vCPUs (Intel Xeon).", "r²SCAN single point with band energies, 5 runs (14 atoms, 5×5×5 k-mesh): from 15 s (bands at 72 k-points) to 64 s (bands at 320 k-points) on 16 vCPUs (Intel Xeon), summing to 3.2 min.", "BoltzTraP2, band interpolation and Boltzmann transport, 4 runs (14 atoms, 6 bands): from 3 s (16 irreducible k-points) to 3 s (165 irreducible k-points) on 4 vCPUs (AMD EPYC), summing to 12 s.", "Together these used 56 vCPU-minutes."]}}